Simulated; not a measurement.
{"formula": "PbZrO3", "space_group": "Pnma", "property": "spin–orbit splittings at the band edges", "method": {"name": "r²SCAN with spin–orbit coupling", "program": "dft", "known_error": "In our tests on 11 semiconductors with no atom heavier than tellurium, r²SCAN's split-off energies were typically 5% under the measured ones (in Carrier and Wei, arXiv:cond-mat/0403409), while its gaps are usually too narrow, and its spin splittings have had only one test against measurement (Sakano et al., arXiv:1205.3005)."}, "notes": ["The bands, and so the gap, were made self-consistent with spin–orbit coupling, with no atom moved.", "The crystal has an inversion, which with time reversal keeps every level twofold, so no band's spins are split.", "Coordinates of k are in the reciprocal axes of the conventional cell.", "The remaining notes are on the crystal's structure and ground state.", "The gap in r²SCAN is typically 20 to 30% too narrow, by our tests.", "With spin–orbit coupling a gap in r²SCAN is usually too narrow, so it needn't be nearer the real one than the gap without."], "caution": "The crystal's structure or ground state is in some doubt; see the notes after the results.", "values": {"r²SCAN_gap_without_the_coupling_eV": 3.11, "r²SCAN_gap_with_the_coupling_eV": 2.78, "valence_top_at": "zone-boundary point k = (0.5, 0, 0.5)", "conduction_bottom_at": "Γ", "valence_spin_splitting_meV": 0, "valence_spin_splitting_coefficient_α_eV_Å": 0, "conduction_spin_splitting_meV": 0, "conduction_spin_splitting_coefficient_α_eV_Å": 0}, "structure": {"cell": {"a": 5.853, "b": 8.255, "c": 5.847}, "sites": [["Pb", "4c", 0.0132, 0.25, 0.4924], ["Zr", "4a", 0, 0, 0], ["O", "4c", 0.4916, 0.25, 0.5703], ["O", "8d", 0.2177, 0.5379, 0.7173]], "relaxed_in": "r²SCAN", "starting_structure": "a calculated one from the Materials Project"}, "ground_state": {"method": "r²SCAN", "program": "dft", "energy_above_hull_meV_per_atom": 46, "magnetic_order": "none"}, "notes_on_the_results": {"notes": ["Without the coupling, neither edge is a threefold level that lies clear of the other bands, so no split-off energy is given.", "The remaining notes are on the crystal's structure and ground state.", "Another structure of this formula, a measured one (COD 2003071) in space group Pbam, lies 12 meV per atom below the crystal."]}, "run_times": {"this_property": ["r²SCAN+SOC single point with band energies (20 atoms, 36 k-points, with a search for the band edges over many further k-points): 23 s on 16 vCPUs (AMD EPYC)."]}}